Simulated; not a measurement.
{"formula": "Ba2SmMoO6", "space_group": "P-1", "property": "relaxed structure and formation energy", "method": {"name": "r²SCAN+U (U = 2.7 eV on Mo)", "program": "our DFT code", "known_error": "On oxides and halides with a U in our tests, it missed measured formation enthalpies by 0.03 eV per atom and volumes by 1% on average. Its competing phases and elements may have used one too. Put on one zero, their energies agreed within 0.13 meV per atom in nine of ten, but about one magnetic run in fifty ended in another state."}, "notes": ["A learned potential took the relaxation's first steps, and DFT finished it. No distortion of lower symmetry was looked for, except any that an order of spins or orbitals brings, so the crystal may be unstable against one.", "The hull is built from a list of measured and predicted phases of these elements, in the same method. Most of those were relaxed by a learned potential and then loosely by DFT, which in a few left the potential's cell as it was.", "The energies of the metals with a U, and of O₂, F₂ and Cl₂, each have a shift that is fitted to measured formation enthalpies.", "A label such as O1 counts that element's sites, in the structure's order.", "The formation energy is relative to bcc Ba, rhombohedral Sm, Mo's fitted energy and O₂'s fitted energy.", "Sm is calculated as trivalent, with its 4f electrons held in the core, so their moment and levels are left out. Its PAW file is pslibrary's, regenerated with an added f projector that was set by agreement with VASP.", "Holding 4f in the core leaves false steps in formation energy from one lanthanide to the next. In our tests against measurement, and relative to La₂O₃, the sesquioxides in plain r²SCAN are bound too weakly by 0.4 eV for each Pr, 0.25 for Nd and 0.1 for Sm, and too strongly by up to 0.1 for Tb to Er and 0.2 for Tm. Gd's and Lu's, with 4f in the valence, are 0.15 and 0.2 too weak on that scale. The steps are smaller in alloys. The energy above the hull mostly cancels these steps. A frozen 4f shell overstates the lanthanides' contraction. In our r²SCAN tests against measured cells, insulators' volumes were typically 2% too large with Pr or Nd and 1 to 2% too small with Dy to Tm, against 0.5% too large with Y, La or Lu. Sm's empty 4f level may really lie below the conduction band, and narrow the gap.", "Its gap is called direct or indirect in the zone of the magnetic cell, which is twice as large as the crystal's primitive cell and folds its bands.", "The gap in r²SCAN+U may be too narrow, but a U on Mo or W can also open a gap in a crystal that is really a metal.", "r²SCAN+U can choose the wrong magnetic order, or give one to a crystal that really has none.", "A U can give moments to a compound with one d electron that really has none, as it does the metal SrVO₃, and VO₂, whose ions really pair.", "With a U, an order of the d orbitals can distort a crystal far more than it really does."], "caution": "Some of these results are doubtful; see the notes after them.", "values": {"formation_energy_eV_per_atom": -3.031, "energy_above_hull_meV_per_atom": 0, "band_gap_eV": 0.94, "gap_is_direct": false, "least_direct_gap_eV": 0.98, "density_g_per_cm3": 6.67, "volume_Å3_per_atom": 15.36, "magnetic_order_without_4f_moments": "antiferromagnetic", "kind_of_order_is_decided_in_this_method": true, "net_moment_without_4f_moments_μB_per_formula_unit": 0.0, "dimensions_of_bonding": 3, "is_polar": false, "nearest_neighbours_Å": {"Mo–O": 1.91, "Sm–O": 2.29, "Ba–O": 2.79}, "neighbours": {"Ba": "12 O at 2.79 to 3.29 Å [distorted BaO₁₂ cuboctahedron]", "Sm": "6 O (4 at 2.29 and 2 at 2.32 Å) [SmO₆ octahedron]", "Mo": "6 O (2 at 1.91 and 4 at 2.02 Å) [MoO₆ octahedron]", "O1": "1 Mo at 2.02 Å, 1 Sm at 2.29 Å and 4 Ba (2 at 2.79, 1 at 3.23 and 1 at 3.24 Å)", "O2": "1 Mo at 2.02 Å, 1 Sm at 2.29 Å and 4 Ba at 2.91 to 3.08 Å", "O3": "1 Mo at 1.91 Å, 1 Sm at 2.32 Å and 4 Ba at 2.80 to 3.29 Å"}, "shortest_distances_of_other_pairs_Å": {"Ba–Mo": 3.67, "Ba–Sm": 3.67}, "lowest_mixture_of_other_formulas": [{"formula": "Ba2MoO5", "space_group": "Pna2_1", "share_of_atoms": 0.4, "formation_energy_eV_per_atom": -2.771, "structure_is_by_analogy": true}, {"formula": "Ba3Mo2O7", "space_group": "I4/mmm", "share_of_atoms": 0.3, "formation_energy_eV_per_atom": -2.705, "structure_is_by_analogy": true}, {"formula": "BaSm2O4", "space_group": "Pnma", "share_of_atoms": 0.175, "formation_energy_eV_per_atom": -3.564, "structure_is_from": "the Materials Project"}, {"formula": "Sm2O3", "space_group": "Ia-3", "share_of_atoms": 0.125, "formation_energy_eV_per_atom": -3.818, "structure_is_from": "the Materials Project"}], "energy_above_that_mixture_meV_per_atom": -11}, "measured": ["Measured on Ba2SmMoO6 (I4/mmm): volume 15.25 Å³/atom (diffraction)."], "structure": {"cell": {"a": 5.965, "b": 5.98, "c": 6.001, "alpha": 119.13, "beta": 119.23, "gamma": 91.11}, "sites": [["Ba", "2i", 0.2486, 0.7458, 0.4959], ["Sm", "1a", 0, 0, 0], ["Mo", "1e", 0.5, 0.5, 0], ["O", "2i", 0.2303, 0.698, 0.0009], ["O", "2i", 0.2744, 0.278, 0.5314], ["O", "2i", 0.3008, 0.2298, 0.9818]], "relaxed_in": "r²SCAN+U (U = 2.7 eV on Mo)", "before_relaxation": {"source": "a calculated one from the Materials Project", "space_group": "I4/m", "cell": {"a": 6.127, "c": 8.513}, "sites": [["Ba", "4d", 0, 0.5, 0.25], ["Sm", "2a", 0, 0, 0], ["Mo", "2b", 0, 0, 0.5], ["O", "4e", 0, 0, 0.2712], ["O", "8h", 0.2473, 0.2825, 0]]}}, "notes_on_the_results": {"notes": ["The crystal's relaxation began in space group I4/m with 10 atoms in the primitive cell, and didn't keep that symmetry.", "Through its 12 O, Ba shares faces with 6 Ba, 4 Sm and 4 Mo, and corners with 12 Ba. Through its 6 O, Sm shares faces with 8 Ba, and corners with 6 Mo. Through its 6 O, Mo shares faces with 8 Ba, and corners with 6 Sm.", "Another structure of this formula, a measured one (COD 4002377) in space group Fm-3m, lies 8 meV per atom above the crystal.", "The relaxed crystal is itself among the listed phases, one built by analogy with a form of Ba₂GdMoO₆.", "Occupations of the d shells' natural orbitals, out of 1 for each spin, with U = 2.7 eV on Mo: Mo, majority 0.97, 0.41, 0.38, 0.33 × 2 and minority 0.39, 0.38, 0.29, 0.28, 0.23.", "The electrons with a U may settle in several states, and this is the lowest that a search found in this cell. The orbitals with a U have less symmetry than the starting structure, and the atoms were free to follow."]}, "run_times": {"relaxation_and_ground_state": ["The learned potential PET-OMat, first guess at the structure, which DFT may not use (10 atoms): 9 s on 4 vCPUs (Intel Xeon).", "Our DFT code, r²SCAN+U single point, 7 runs: from 10 s to 43 s (both of those: 10 atoms, 4×4×4 k-mesh, spin-polarised) on 4 vCPUs (AMD EPYC), summing to 2.4 min.", "Our DFT code, r²SCAN+U single point, 12 runs (spin-polarised): from 10 s (10 atoms, 144 k-points, light settings) to 25 s (20 atoms, 90 k-points, light settings) on 16 vCPUs (AMD EPYC), summing to 3.6 min.", "Our DFT code, r²SCAN+U search for the lowest filling of the orbitals, 3 runs (spin-polarised, light settings): from 28 s (20 atoms, 8 k-points) to 2.5 min (10 atoms, 16 k-points) on 4 vCPUs (AMD EPYC), summing to 5.4 min.", "Our DFT code, r²SCAN+U relaxation, 7 runs (spin-polarised): from 21 s (10 atoms, 252 k-points, 2 steps) to 2.2 min (20 atoms, 64 k-points, 15 steps) on 16 vCPUs (AMD EPYC), summing to 6.4 min.", "Our DFT code, r²SCAN+U single point with band energies, 3 runs (20 atoms, 144 k-points, spin-polarised): from 41 s (bands at 15 k-points) to 78 s (bands at 238 k-points) on 16 vCPUs (AMD EPYC), summing to 2.7 min.", "Together these used 3.9 vCPU-hours."]}}